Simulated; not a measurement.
{"material": "amorphous Si₀.₇Al₀.₃O₁.₈₅ on 4H-SiC", "family": "amorphous insulators on GaN and silicon carbide", "design": {"channel": "4H-SiC", "host": "Si", "guest": "Al", "share": 0.3, "nitrogen": 0}, "what": "one cell of amorphous Si₀.₇Al₀.₃O₁.₈₅", "formula": "Al12O74Si28", "method": "Quenched from the melt with the learned potential PET-MAD, which also gave the vibrations, and relaxed with its cell in r²SCAN (our DFT code). The gap with vibrations is from one snapshot, so its difference from the gap at rest is noisy. A gap is at Γ. It passes over one filled level for every 20 anions, and up to as many empty ones that are spread over fewer than ten atoms. The optical permittivity is from r²SCAN in VASP.", "check_against_measurements": {"summary": "Barriers for holes were compared with 18 photoemission values from three groups, mostly of simple oxides on GaN. A change of insulator within one group's values was 0.63 eV off, against 1.03 eV for predicting no change, but among the metal oxides alone it was hardly better than predicting no change. Barriers for electrons failed the same check (1.6 eV off, no better than no change), and oxynitrides, the interface's own dipole and the other properties are unchecked.", "properties": {"barrier for holes": {"bar": "missed, with an error in a change of 0.63 eV, where 0.5 was allowed and predicting no change gives 1.03", "least_change_taken_as_resolved": "0.65 eV"}}, "failed": {"barrier for electrons": "an error in a change of 1.63 eV, against a bar of 0.50 and 1.60 for predicting no change"}}, "known_limit": "Against 12 measured cases on GaN and SiC, ten of this method's conduction edges were within about 0.8 eV, as often high as low. MgO's was about 3 eV too low, and that of an oxide of Al and Ti 1.5 eV too high. So a change in the barrier for electrons between insulators was no better than predicting none.", "caveats": ["By our own rule, a cell is partly crystallised if its cations' strongest Bragg peak is over half a perfect crystal's. Glassy ones have 0.15 to 0.4 of it, and some lie between.", "The hybrid's gaps of these glasses can miss those of real films by about 2 eV either way. Silica's is 9.9 eV against a measured 8.9 (Afanas'ev and Stesmans, 2000), and MgO's barriers on GaN are 2.3 eV for holes and 0.1 for electrons, against a measured 1.2 and 2.8 (Supardan and colleagues, 2019)."], "quench_ps": 13.8, "partly_crystallised": false, "density_g_cm3": 2.145, "optical_permittivity_zz": 2.097, "gap_ev": {"r2scan": 5.02, "hse06": 6.097, "dielectric_dependent_pbe0": 9.2, "dielectric_dependent_pbe0_with_vibrations": 9.013}, "cations": {"Al": {"anions_around": 4.083, "median_bond_angstrom": 1.751}, "Si": {"anions_around": 4.0, "median_bond_angstrom": 1.62}}, "largest_force_left_ev_angstrom": 0.018, "structure_from_learned_potential": {"lattice_angstrom": [[12.063, 0.0, 0.0], [0.0, 12.063, 0.0], [0.0, 0.0, 12.063]], "sites_fractional": [["Al", 0.7, 0.6112, 0.6583], ["O", 0.5789, 0.0212, 0.9936], ["O", 0.7292, 0.6266, 0.5205], ["O", 0.4513, 0.2941, 0.6482], ["O", 0.5598, 0.6184, 0.695], ["O", 0.1936, 0.66, 0.8849], ["Al", 0.8876, 0.4866, 0.9812], ["Al", 0.9345, 0.2172, 0.1533], ["O", 0.4587, 0.7162, 0.8716], ["Si", 0.9685, 0.0132, 0.3089], ["O", 0.8144, 0.2913, 0.14], ["O", 0.2142, 0.2938, 0.5726], ["Si", 0.9852, 0.4501, 0.2223], ["Si", 0.4577, 0.0567, 0.947], ["O", 0.188, 0.1012, 0.4639], ["O", 0.7486, 0.5005, 0.7428], ["O", 0.4126, 0.5185, 0.0446], ["Si", 0.2598, 0.0682, 0.0971], ["O", 0.6249, 0.1314, 0.69], ["O", 0.5627, 0.7563, 0.2115], ["Si", 0.34, 0.4983, 0.1621], ["Al", 0.8676, 0.7281, 0.8391], ["O", 0.9596, 0.1533, 0.2875], ["O", 0.9082, 0.4813, 0.1213], ["Al", 0.529, 0.2243, 0.7468], ["Si", 0.2871, 0.8271, 0.6285], ["O", 0.8853, 0.6178, 0.927], ["O", 0.7702, 0.0186, 0.0853], ["O", 0.0164, 0.7177, 0.8093], ["O", 0.1467, 0.2809, 0.356], ["O", 0.6804, 0.2049, 0.0026], ["O", 0.6143, 0.3273, 0.8089], ["O", 0.1725, 0.0674, 0.9966], ["O", 0.3561, 0.2519, 0.426], ["Si", 0.1685, 0.257, 0.6983], ["Si", 0.6798, 0.4349, 0.834], ["O", 0.4303, 0.502, 0.2582], ["O", 0.3841, 0.5305, 0.813], ["O", 0.024, 0.0755, 0.844], ["Si", 0.2323, 0.2254, 0.4559], ["Si", 0.1294, 0.6419, 0.1675], ["O", 0.5465, 0.5976, 0.4124], ["Si", 0.1701, 0.8912, 0.2439], ["O", 0.2141, 0.1371, 0.7324], ["O", 0.3596, 0.794, 0.5284], ["O", 0.0544, 0.3266, 0.1729], ["Si", 0.715, 0.3186, 0.0562], ["Al", 0.3964, 0.3466, 0.5328], ["O", 0.842, 0.1479, 0.6786], ["O", 0.7652, 0.8049, 0.1518], ["Al", 0.5645, 0.5177, 0.0454], ["Si", 0.6825, 0.7006, 0.1828], ["Si", 0.1309, 0.3806, 0.8993], ["Si", 0.7202, 0.8537, 0.7704], ["O", 0.9554, 0.2086, 0.5019], ["Si", 0.4595, 0.8449, 0.8245], ["O", 0.8499, 0.9652, 0.28], ["O", 0.3392, 0.6647, 0.3561], ["Si", 0.6999, 0.074, 0.9844], ["Si", 0.6615, 0.6658, 0.4135], ["Al", 0.127, 0.0208, 0.7585], ["O", 0.2546, 0.5992, 0.1413], ["Si", 0.1482, 0.7584, 0.7949], ["O", 0.1944, 0.9269, 0.5959], ["O", 0.7687, 0.4039, 0.9458], ["O", 0.6382, 0.9545, 0.2537], ["O", 0.2691, 0.3843, 0.1863], ["O", 0.1886, 0.3624, 0.779], ["O", 0.4132, 0.9327, 0.9131], ["O", 0.7667, 0.728, 0.7248], ["O", 0.938, 0.3916, 0.332], ["O", 0.7281, 0.6414, 0.2965], ["O", 0.3808, 0.0965, 0.0516], ["O", 0.3842, 0.4752, 0.4751], ["O", 0.1534, 0.8885, 0.815], ["O", 0.6116, 0.3907, 0.0921], ["Si", 0.9603, 0.1656, 0.627], ["O", 0.2173, 0.1693, 0.1813], ["O", 0.5881, 0.5284, 0.8928], ["Si", 0.1157, 0.0014, 0.5155], ["Si", 0.7378, 0.0785, 0.7279], ["O", 0.2177, 0.45, 0.9706], ["O", 0.0117, 0.9793, 0.4322], ["O", 0.7537, 0.9502, 0.6846], ["O", 0.7991, 0.8471, 0.8793], ["O", 0.3728, 0.8617, 0.7245], ["O", 0.0396, 0.0485, 0.6257], ["O", 0.9683, 0.129, 0.0516], ["O", 0.2583, 0.9498, 0.1603], ["O", 0.0609, 0.968, 0.2259], ["O", 0.6606, 0.615, 0.0846], ["O", 0.0926, 0.2638, 0.9472], ["Al", 0.3388, 0.8056, 0.3896], ["Si", 0.0606, 0.1311, 0.957], ["O", 0.4612, 0.1479, 0.8521], ["O", 0.0746, 0.546, 0.2487], ["O", 0.1387, 0.7643, 0.2161], ["O", 0.2151, 0.8864, 0.3693], ["Si", 0.1823, 0.2908, 0.2176], ["O", 0.7528, 0.0676, 0.8624], ["Si", 0.4955, 0.6005, 0.8073], ["Al", 0.3035, 0.5564, 0.9279], ["Si", 0.5631, 0.8544, 0.3064], ["Al", 0.0458, 0.617, 0.922], ["O", 0.0202, 0.4656, 0.9041], ["O", 0.5882, 0.8613, 0.7891], ["O", 0.4402, 0.8892, 0.3324], ["O", 0.0334, 0.2557, 0.6924], ["Al", 0.9897, 0.268, 0.3815], ["O", 0.6313, 0.7988, 0.4113], ["O", 0.0575, 0.6476, 0.0585], ["Si", 0.4216, 0.5639, 0.3821], ["Si", 0.754, 0.9343, 0.189], ["O", 0.2051, 0.7302, 0.6778]]}, "structure_after_r2scan": {"lattice_angstrom": [[12.009, 0.277, -0.106], [0.277, 11.945, 0.543], [-0.106, 0.543, 12.414]], "sites_fractional": [["Al", 0.6996, 0.6249, 0.6621], ["O", 0.5883, 0.0143, 0.9775], ["O", 0.7279, 0.6165, 0.5286], ["O", 0.4345, 0.304, 0.6573], ["O", 0.5608, 0.6361, 0.7023], ["O", 0.1928, 0.6526, 0.894], ["Al", 0.8902, 0.4783, 0.964], ["Al", 0.9487, 0.2098, 0.1494], ["O", 0.462, 0.7324, 0.8679], ["Si", 0.9664, 0.0041, 0.3147], ["O", 0.8221, 0.278, 0.1326], ["O", 0.2124, 0.2969, 0.5647], ["Si", 0.9885, 0.4418, 0.2055], ["Si", 0.4609, 0.059, 0.945], ["O", 0.177, 0.1015, 0.4786], ["O", 0.7518, 0.5122, 0.7542], ["O", 0.4133, 0.5145, 0.0474], ["Si", 0.2697, 0.0605, 0.0992], ["O", 0.6235, 0.1553, 0.7127], ["O", 0.5561, 0.7648, 0.2184], ["Si", 0.344, 0.4937, 0.1639], ["Al", 0.8663, 0.734, 0.8293], ["O", 0.9644, 0.1459, 0.2868], ["O", 0.9148, 0.4724, 0.1002], ["Al", 0.5212, 0.2458, 0.76], ["Si", 0.2866, 0.8189, 0.6273], ["O", 0.8836, 0.618, 0.9194], ["O", 0.7733, 0.0134, 0.0883], ["O", 0.017, 0.7271, 0.8087], ["O", 0.1521, 0.2713, 0.349], ["O", 0.6734, 0.2035, 0.0063], ["O", 0.6005, 0.3515, 0.8119], ["O", 0.188, 0.0771, 0.9945], ["O", 0.3588, 0.237, 0.4406], ["Si", 0.166, 0.2616, 0.6903], ["Si", 0.6765, 0.4462, 0.84], ["O", 0.4339, 0.5028, 0.2576], ["O", 0.3903, 0.5441, 0.8203], ["O", 0.0263, 0.0754, 0.8535], ["Si", 0.2318, 0.2199, 0.4599], ["Si", 0.1247, 0.6408, 0.1602], ["O", 0.5487, 0.5777, 0.4193], ["Si", 0.1681, 0.8776, 0.2451], ["O", 0.211, 0.1364, 0.7307], ["O", 0.3562, 0.775, 0.5342], ["O", 0.0643, 0.3184, 0.1659], ["Si", 0.7176, 0.3116, 0.0546], ["Al", 0.3824, 0.3403, 0.5343], ["O", 0.8402, 0.1687, 0.6804], ["O", 0.7621, 0.8007, 0.1664], ["Al", 0.5669, 0.5235, 0.05], ["Si", 0.674, 0.7003, 0.1927], ["Si", 0.1345, 0.3781, 0.8879], ["Si", 0.7142, 0.8665, 0.7621], ["O", 0.9507, 0.2081, 0.4956], ["Si", 0.4562, 0.8616, 0.8102], ["O", 0.848, 0.959, 0.2864], ["O", 0.3507, 0.671, 0.3487], ["Si", 0.7046, 0.0742, 0.984], ["Si", 0.6588, 0.6509, 0.4185], ["Al", 0.1247, 0.025, 0.7686], ["O", 0.2497, 0.5921, 0.1345], ["Si", 0.1519, 0.7567, 0.7998], ["O", 0.1833, 0.9096, 0.5878], ["O", 0.7699, 0.3978, 0.9433], ["O", 0.6368, 0.9558, 0.2548], ["O", 0.2801, 0.3756, 0.19], ["O", 0.1825, 0.362, 0.7679], ["O", 0.4132, 0.9495, 0.8921], ["O", 0.7661, 0.7451, 0.7136], ["O", 0.9368, 0.3821, 0.3119], ["O", 0.7214, 0.6294, 0.3048], ["O", 0.3942, 0.0742, 0.0575], ["O", 0.3714, 0.4671, 0.4613], ["O", 0.1601, 0.8864, 0.815], ["O", 0.62, 0.3909, 0.0924], ["Si", 0.9558, 0.1748, 0.6227], ["O", 0.2321, 0.1604, 0.1803], ["O", 0.5936, 0.5427, 0.9016], ["Si", 0.1012, 0.0024, 0.5276], ["Si", 0.7421, 0.0985, 0.74], ["O", 0.2295, 0.427, 0.9587], ["O", 0.0059, 0.9778, 0.4409], ["O", 0.7559, 0.9753, 0.6916], ["O", 0.7876, 0.8447, 0.8728], ["O", 0.3686, 0.8741, 0.7102], ["O", 0.0331, 0.0489, 0.6351], ["O", 0.9824, 0.1206, 0.0574], ["O", 0.2531, 0.938, 0.1601], ["O", 0.0558, 0.9587, 0.2348], ["O", 0.6476, 0.623, 0.0977], ["O", 0.0794, 0.266, 0.9356], ["Al", 0.3445, 0.8028, 0.3964], ["Si", 0.0651, 0.1305, 0.9585], ["O", 0.4544, 0.1709, 0.8663], ["O", 0.0719, 0.5361, 0.2353], ["O", 0.1338, 0.7547, 0.2158], ["O", 0.2147, 0.8706, 0.3654], ["Si", 0.1933, 0.2807, 0.2158], ["O", 0.7692, 0.0813, 0.8705], ["Si", 0.4973, 0.6171, 0.8124], ["Al", 0.3064, 0.5438, 0.9301], ["Si", 0.5599, 0.8568, 0.3091], ["Al", 0.0428, 0.6204, 0.9258], ["O", 0.0276, 0.4724, 0.8973], ["O", 0.5817, 0.8791, 0.7682], ["O", 0.4397, 0.8968, 0.3425], ["O", 0.0311, 0.2632, 0.676], ["Al", 0.9901, 0.2571, 0.3723], ["O", 0.6272, 0.7863, 0.412], ["O", 0.0517, 0.6612, 0.0529], ["Si", 0.4242, 0.5582, 0.3769], ["Si", 0.754, 0.9306, 0.1963], ["O", 0.2155, 0.7227, 0.6942]]}, "run_times": ["r²SCAN and HSE06 on the channel's crystal in our DFT code (8 atoms): 8 s on 16 vCPUs (Intel Xeon).", "melt, quench and vibrations of the glass with PET-MAD, 6 runs (114 atoms): 998 to 3,211 s each on 4 vCPUs (AMD EPYC, Intel Xeon).", "r²SCAN relaxation of the glass in our DFT code, 6 runs (114 atoms): 89 to 119 s each on 16 vCPUs (AMD EPYC).", "levels of the glass in our DFT code, once with HSE06 and twice with dielectric-dependent PBE0, 6 runs (114 atoms): 182 to 553 s each on 16 vCPUs (AMD EPYC).", "melt and quench of the insulator on the channel with PET-MAD, 10 runs (294 atoms): 1,124 to 1,945 s each on 16 vCPUs (AMD EPYC).", "r²SCAN relaxation of the stack in our DFT code, 10 runs (390 atoms): 142 to 563 s each on 16 vCPUs (AMD EPYC, Intel Xeon)."]}